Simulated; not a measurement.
{"formula": "CrTiTe4", "space_group": "C2/m", "property": "band gap", "method": {"name": "HSE06, without phonons or spin–orbit coupling", "program": "dft", "known_error": "In our tests HSE06 left no gap in two magnets that are measured to have one of about 1 eV or more."}, "notes": ["The calculation keeps the crystal's symmetry, so it could miss a gap that needs orbitals or charges to order, or atoms to pair.", "The remaining notes are on the crystal's structure and ground state.", "r²SCAN+rVV10 can give a metal moments that are too large, or that the real one lacks, and can choose the wrong order."], "caution": "The crystal's structure or ground state is in some doubt; see the notes after the results.", "values": {"band_gap_eV": 0.0}, "structure": {"cell": {"a": 14.469, "b": 3.809, "c": 6.501, "beta": 116.09}, "sites": [["Cr", "2a", 0, 0, 0], ["Ti", "2d", 0, 0.5, 0.5], ["Te", "4i", 0.1283, 0, 0.457], ["Te", "4i", 0.3741, 0, 0.0374]], "relaxed_in": "r²SCAN+rVV10", "starting_structure": "a calculated one from the Alexandria database"}, "ground_state": {"method": "r²SCAN+rVV10", "program": "dft", "energy_above_hull_meV_per_atom": 14, "band_gap_eV": 0.0, "band_gap_with_spin_orbit_eV": 0.0, "magnetic_order": "ferromagnetic", "kind_of_order_is_decided_in_this_method": false}, "notes_on_the_results": {"notes": ["Neither spin has a gap at the Fermi level in HSE06.", "The remaining notes are on the crystal's structure and ground state.", "The magnetic order is undecided, since the lowest states are too close to rank with confidence."]}, "run_times": {"this_property": ["HSE06 single point with band energies, 2 runs (6 atoms, 108 k-points, bands at 9 k-points, spin-polarised): 7.3 to 9.1 min each on 16 vCPUs (AMD EPYC).", "PBEsol+U single point, 6 runs (6 atoms, 16 k-points, spin-polarised): 7 to 8 s each on 4 vCPUs (AMD EPYC), summing to 44 s.", "PBEsol+U search for the lowest filling of the orbitals (6 atoms, 16 k-points, spin-polarised, light settings): 29 s on 4 vCPUs (AMD EPYC).", "Together these used 4.4 vCPU-hours."]}}